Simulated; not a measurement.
{"formula": "BiAlSe", "space_group": "P2_1/m", "property": "one free layer's structure and bands, and the energy to peel it off the crystal", "method": {"name": "r²SCAN+rVV10, with HSE06 for the gap that is marked so", "program": "dft", "known_error": "In our tests its exfoliation energies lay within the wide scatter of measurements for three crystals and 35% under the one measurement for a fourth, the gaps of 11 monolayers were on average a fifth narrower than tunnelling spectra give on a substrate (which itself narrows them), and the ionisation energies of three dichalcogenides were within 0.15 eV of the usual values on a substrate, so that with the narrow gaps their affinities came out 0.4 to 0.6 eV too large, while wide-gap BN's ionisation energy was 1.5 eV too small. Those tests were all without HSE06."}, "notes": ["Here k is in the reciprocal vectors of the layer's cell.", "The layer's other figures leave out spin–orbit coupling.", "The shortest contact between the crystal's layers is Se–Se.", "The layer was relaxed with about 14 Å of vacuum between its images, keeping its symmetry, and wasn't tested for distortions or unstable vibrations. Its cell is converged to about 0.3% by its stress, with any steps made between relaxations in fixed cells.", "The space group and the ground state are the bulk crystal's, as are the sizes of the errors in the later notes, though their warnings about the method hold for the layer too.", "The remaining notes are on the crystal's structure and ground state.", "The ground state's two gaps alone don't show whether spin–orbit coupling has inverted the bands.", "Without spin–orbit coupling, the gap in r²SCAN+rVV10 of a compound of Pb, Bi or Po can be far wider than the real one, as it is in PbTe and Bi₂Te₃.", "With spin–orbit coupling a gap in r²SCAN+rVV10 is usually too narrow, unless the bands are inverted, so it needn't be nearer the real one than the gap without."], "caution": "Some of these results are doubtful; see the notes after them.", "structure": {"free_layer": {"layer_group_in_its_standard_setting": "p2_1/m11", "cell": {"a": 3.968, "b": 7.503, "gamma": 90.0}, "columns": ["element", "x", "y", "height_Å"], "atoms": [["Bi", 0.75, 0.9998, -1.112], ["Bi", 0.25, 0.0002, 1.112], ["Al", 0.75, 0.642, -0.708], ["Al", 0.25, 0.358, 0.708], ["Se", 0.25, 0.4786, -1.576], ["Se", 0.75, 0.5214, 1.576]], "relaxed_in": "r²SCAN+rVV10"}, "bulk_crystal": {"cell": {"a": 6.231, "b": 3.983, "c": 7.489, "beta": 105.24}, "sites": [["Bi", "2e", 0.1863, 0.25, 0.0418], ["Al", "2e", 0.121, 0.25, 0.6678], ["Se", "2e", 0.7404, 0.25, 0.4661]], "relaxed_in": "r²SCAN+rVV10", "starting_structure": "a calculated one from the Alexandria database"}}, "values": {"exfoliation_energy_meV_per_Å2": 15.1, "exfoliation_energy_meV_per_atom": 75, "exfoliation_energy_from_a_better_stacking_meV_per_Å2": 17.0, "layer_band_gap_eV": 1.43, "layer_gap_is_direct": null, "layer_least_direct_gap_eV": 1.46, "layer_least_direct_gap_at": "Γ", "layer_band_gap_hse06_eV": 1.59, "layer_band_gap_with_spin_orbit_eV": 1.12, "layer_ionisation_energy_eV": 4.51, "layer_electron_affinity_eV": 3.08, "layer_magnetic_order": "none", "layer_thickness_between_outermost_nuclei_Å": 3.15, "layer_strain_when_freed_percent": {"least": -0.4, "greatest": 0.2}, "layer_spacing_in_the_crystal_Å": 6.01, "shortest_contact_between_layers_Å": 3.74}, "ground_state": {"method": "r²SCAN+rVV10", "program": "dft", "energy_above_hull_meV_per_atom": 52, "magnetic_order": "none"}, "notes_on_the_results": {"notes": ["By an estimate from runs of rigid layers, the crystal would gain 1.9 meV/Å² by sliding its layers to another stacking.", "The layer's gap comes out indirect, with its valence top at Γ and its conduction bottom at a point near k = (0.31, 0.48), but by under 0.1 eV, too little for the method to settle.", "In HSE06, by the DFT code, at the same positions and without spin–orbit coupling, the layer's gap is 1.59 eV, direct or nearly so. The crystal's gap in HSE06 is 0.90 eV.", "In the DFT code's r²SCAN+rVV10, the layer's gap is 1.12 eV with spin–orbit coupling and 1.43 eV without."]}, "run_times": {"this_property": ["r²SCAN+rVV10 single point, 11 runs (6 atoms): from 10 s (12 k-points, cell with vacuum) to 19 s (240 k-points) on 4 vCPUs, summing to 2.6 min.", "r²SCAN+rVV10 single point (6 atoms, 240 k-points): 9 s on 16 vCPUs (AMD EPYC).", "r²SCAN+rVV10 relaxation in a fixed cell, 4 runs (6 atoms, 40 k-points, cell with vacuum): from 7 s to 10 s (both of those: 5 steps) on 16 vCPUs (AMD EPYC), summing to 35 s.", "r²SCAN+rVV10 single point with band energies, 4 runs (6 atoms, 18 k-points): from 10 s (bands at 53 k-points, cell with vacuum) to 11 s (bands at 53 k-points) on 16 vCPUs (AMD EPYC), summing to 43 s.", "r²SCAN+rVV10 single point with band energies, 2 runs (6 atoms, 18 k-points, bands at 17 k-points): 13 s (cell with vacuum) and 15 s on 4 vCPUs (AMD EPYC).", "HSE06 single point with band energies (6 atoms, 30 k-points, bands at 7 k-points): 20 s on 32 vCPUs (AMD EPYC).", "HSE06 single point with band energies (6 atoms, 80 k-points, bands at 7 k-points): 15 s on 16 vCPUs (AMD EPYC).", "r²SCAN+rVV10+SOC single point with band energies, 2 runs (6 atoms, 12 k-points, cell with vacuum): 10 s (with a search for the band edges over many further k-points) and 11 s (bands at 14 k-points) on 16 vCPUs (AMD EPYC).", "Together these used 56 vCPU-minutes."]}}